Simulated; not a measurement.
{"formula": "ZrCuSi", "space_group": "Pnma", "property": "vacancy", "of": {"defect": "Si vacancy", "charge": 0}, "method": {"name": "r²SCAN supercell, relaxed in a fixed cell", "program": "dft", "known_error": "In 25 pure metals the vacancy's energy was 0.3 eV from the measured one on average and up to 1.1 eV off; no alloy or metallic compound was checked, and of magnetic compounds only two oxides, whose O vacancies were 0.3 and 0.9 eV too high."}, "notes": ["It is in a supercell of 48 atoms that repeats every 9.7 Å.", "In the compound the chemical potential of Si is at most its element's, and wherever it is lower, the vacancy costs less by as much."], "structure": {"cell": {"a": 6.508, "b": 3.928, "c": 7.242}, "sites": [["Zr", "4c", 0.0079, 0.25, 0.196], ["Cu", "4c", 0.1728, 0.25, 0.5775], ["Si", "4c", 0.2807, 0.25, 0.9014]], "relaxed_in": "r²SCAN", "starting_structure": "a calculated one from the Materials Project"}, "values": {"formation_energy_with_its_atom_put_in_its_element_eV": 3.44, "the_same_with_no_atom_moved_eV": 3.56, "element_as": "Si (space group Fd-3m)", "change_of_net_moment_muB": 0.0}, "ground_state": {"method": "r²SCAN", "program": "dft", "energy_above_hull_meV_per_atom": 0, "magnetic_order": "none"}, "notes_on_the_results": {"notes": ["Relaxing moves the nearest atoms: 4 Cu by between 0.08 Å inwards and 0.03 Å outwards; 5 Zr by between 0.11 Å inwards and 0.04 Å outwards.", "A learned potential (PET-OMat) gave DFT its first guess, and found no other low minimum by pushing the atoms around this vacancy."]}, "run_times": {"this_property": ["The learned potential PET-OMat, relaxations of a supercell with a vacancy (47 atoms, 1 defect position): 31 s on 16 vCPUs (AMD EPYC).", "r²SCAN relaxation in a fixed cell, 2 runs (3×3×3 k-mesh): 34 s (48 atoms, 4 steps) and 42 s (47 atoms, 5 steps) on 16 vCPUs (AMD EPYC).", "r²SCAN single point, 5 runs: from 12 s (12 atoms, 864 k-points) to 2.4 min (47 atoms, 6×6×6 k-mesh) on 16 vCPUs (AMD EPYC), summing to 5.4 min.", "r²SCAN single point (12 atoms, 108 k-points): 13 s on 4 vCPUs (AMD EPYC).", "Together these used 1.9 vCPU-hours.", "Its runs, timed or not, include those on the perfect crystal, but not any shared ones behind its element's energy."]}}